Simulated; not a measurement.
{"subject": "A step of wet etching: the Ge–H bond of GeH₂(GeH₃)–H, attacked in water by ClO⁻, as an oxidant, with 3 further water molecules", "context": "The cluster is a free molecule that stands for one site of germanium, with no lattice to hold it. The etchant is met in alkaline hypochlorite. Clusters and etchants are crossed systematically, so this needn't be a workable etch, and one step's rate isn't a film's etch rate.", "cluster_smiles": "[GeH3][GeH2:1][H:2]", "etchant_smiles": "[O-:3][Cl:4]", "numbered_atoms": "1 is the centre, 2 leaves it, and 3 or an atom like it attacks, and parts from 4. Protons on N, O, S and halogens are free to move, so the names are of the starting forms.", "total_charge": -1, "method": {"search": "A learned potential (OrbMol-v2), with a correction for the solvent that we fitted to DFT, searched at random for the complexes, intermediates and saddles, with protons passing directly or by way of the other molecules. It kept only paths on which the named etchant breaks the named bond, though a water may bind the centre too, and which leave the cluster's other bonds whole. So an attack by another of the molecules, on another bond or on a capping group may be faster. Most of that search ran on a quicker network that we taught to copy the potential, which then refined the lowest. A further search sought only a 1,2-shift, in which the oxidant's O binds one end of the bond, and the other end moves on to it as the oxidant splits. All structures are closed shells, so no path by way of radicals, or of the solid's own electrons and holes, was searched.", "structures_and_vibrations": "B3LYP-D4 in PySCF, in a C-PCM continuum of water with SMD's radii (but at least 2 Å for metals), then converged the lowest candidates, followed each saddle downhill to both its ends by relaxations in short steps, and gave the vibrations, by differences of its forces. Its basis is def2-SVP on H to F, and def2-TZVP on heavier atoms without the main groups' f functions, with diffuse functions on N, chalcogens and halogens. Every structure, vibration and energy here is from DFT or beyond. ", "energies": "Final energies are single points by PySCF, in the def2-TZVPD basis with density fitting, in SMD's continuum of water at 25 °C, with SMD18's radii for Br and I and at least 2 Å for each metal. Elements past Kr have def2's scalar-relativistic core potentials, and there is no other relativity, no spin–orbit coupling and no counterpoise correction. The second continuum is C-PCM, with 1.2 times the van der Waals radii (1.32 Å for H, and at least 2.4 Å for metals) and no surface tensions. The values in a vacuum are on the same structures. There most ions with two or more negative charges don't bind their last electrons, which only the basis holds in. CCSD(T) is a composite estimate of its basis limit in a vacuum, with ωB97M-V's solvation energy added: Hartree–Fock in quadruple zeta, MP2's correlation extrapolated from triple and quadruple zeta (both by PySCF), and Psi4's DLPNO-CCSD(T) less its local MP2 in triple zeta, with its normal cut-offs, but for a tight one on pairs and looser ones on triples. The bases are jun-cc-pV(n+d)Z for H, B to F and Al to Cl, cc-pwCVnZ for the d block, and aug-cc-pwCVnZ less its highest diffuse shell for the heavier p block, with core potentials from Cu on. The d block's outer cores and the heavier p block's d shells are correlated, and other cores are frozen. On 14 small reactions of ours, the local approximation was 0.014 eV (0.6% of their mean size) from canonical CCSD(T) on average, and at most 0.04 eV (3%), and bound every complex a little too weakly.", "charges_and_bond_orders": "Charges, Wiberg's bond orders (both in intrinsic atomic orbitals) and frontier levels are ωB97M-V's in SMD. Atoms are numbered by their lines in that point's own structure, and angles are in degrees.", "free_energies": "A free energy adds to each method's energy the zero-point and thermal terms of a rigid rotor and harmonic oscillator, with Grimme's free-rotor entropy for soft modes, at 1 mol/L. Each state is the lowest arrangement that was found for it, with no symmetry number or entropy of conformers, so values are for one bond. Changes of conformer and of hydrogen bonds, the moves of protons away from an intermediate's centre or within the reactants' and products' complexes, and a metal's uptake of water are all taken to be fast.", "barriers_and_rates": "The barrier is the largest rise in free energy along the path, from the separate reactants, their complex, or any intermediate that is reached before that rise's top. B3LYP-D4, with estimated thermal terms, judges which minima off the path are so reached. But where such a minimum seemed deep enough to raise the barrier, and its way in lay within about 30 kJ/mol of that top, ωB97M-V at 25 °C settles it for all methods. Every method's barrier is along the path that is lowest by ωB97M-V, which needn't be its own lowest. Rates are Eyring's, with no tunnelling or recrossing. The continuum is that of pure water at 25 °C at every temperature, which is a rough stand-in for a hot or concentrated bath, and its own entropy is counted in the energy. Bringing molecules together costs a gas's entropy here, so a barrier from the separate reactants probably grows too fast with temperature, by roughly 15 kJ/mol in 100 K, and these rates give no reliable activation energy."}, "known_errors": "These calculations missed their check against measurements, in every method. On 31 measured rates of molecules in water, ωB97M-V's barriers are 13 kJ/mol (17%) off on average, which is over a hundredfold in rate. It orders 49 of 53 clearly different pairs of molecules' rates rightly, but its differences are about as far off as the measured ones are large. Against 19 etch rates of Si, Ge and their compounds, each taken as one site's barrier, it's 27 kJ/mol (30%) off, and orders only 16 of 21 clear pairs rightly, so it doesn't predict selectivities. Its 22 activation energies are 30 kJ/mol (51%) too low on average. No molecule tested an oxidation, fluoride's attack on Si, or any bond of Si or Ge but Si–O, and nothing tested HfO₂, ZrO₂, a low-k film or any III–V compound but AlN. For bonds of Ge, ωB97M-V rightly makes SiGe slower than Si in TMAH, but with a barrier 40 kJ/mol (46%) too high. That of Ge in H₂O₂ is 57 (83%) too high, which wrongly makes it slower than Si there, though it really etches far faster. The products' complex is the lowest oxidised form that was found, which may lie further steps beyond the last saddle. The search sought only the transfer of the oxidant's O, and not of its Cl, which may be much faster. In our own tests, three new searches in place of the one, with an earlier and less thorough way of following them up, moved 102 barriers by 4 kJ/mol (6%) on average, 13 of them by over 10, and by at most 26. Converging and vibrating the structures again in a triple-zeta basis on every atom moved 21 smaller cases' barriers by 1.2 kJ/mol (1.4%) on average, and by at most 4. The forces leave out the grid's response. Adding it, on a finer grid, moved 34 structures' free energies by 0.3 kJ/mol on average (0.4% of a typical barrier), and by at most 3.", "separate_reactants": {"about": "The zero of every level is the cluster alone at 1 mol/L, and the etchant together with its waters at 1 mol/L, each in the continuum.", "cluster": {"centre": "Ge2", "centre's_charge": 0.27, "centre's_neighbours": [{"atoms": "Ge2–H6", "group": "H, which leaves", "length_ang": 1.543, "bond_order": 0.97, "charge": -0.09}, {"atoms": "Ge2–Ge1", "group": "GeH₃", "length_ang": 2.433, "bond_order": 1.0, "charge": 0.27, "angle_from_the_leaving_atom": 111}, {"atoms": "Ge2–H7", "group": "H", "length_ang": 1.543, "bond_order": 0.97, "charge": -0.09, "angle_from_the_leaving_atom": 108}, {"atoms": "Ge2–H8", "group": "H", "length_ang": 1.543, "bond_order": 0.97, "charge": -0.09, "angle_from_the_leaving_atom": 108}], "highest_filled_eV": -9.832, "lowest_empty_eV": 1.434}, "etchant_with_its_waters": {"molecules": "OCl⁻ + 3 H₂O", "highest_filled_eV": -9.177, "imaginary_modes_counted_as_real_per_cm": ["35i"]}}, "mechanism": "oxidation in one step", "lowest_path_found": [{"point": "the reactants' complex", "molecules": "Ge₂H₆ + OCl⁻ + 3 H₂O", "free_energy_at_25_C_kJ_per_mol": {"ωB97M-V": 31.1, "PBE0-D3(BJ)": 31.0, "r²SCAN-D4": 30.8, "LC-ωPBE-D3(BJ)": 31.1, "ωB97M-V in C-PCM": 42.2}, "energy_without_thermal_terms_by_ωB97M-V_kJ_per_mol": -21.6, "centre": "Ge2", "centre's_charge": 0.26, "centre's_neighbours": [{"atoms": "Ge2–H3", "group": "H, which leaves", "length_ang": 1.542, "bond_order": 0.97, "charge": -0.09}, {"atoms": "Ge2–Ge1", "group": "GeH₃", "length_ang": 2.433, "bond_order": 1.0, "charge": 0.26, "angle_from_the_leaving_atom": 111}, {"atoms": "Ge2–H12", "group": "H", "length_ang": 1.541, "bond_order": 0.97, "charge": -0.09, "angle_from_the_leaving_atom": 108}, {"atoms": "Ge2–H13", "group": "H", "length_ang": 1.544, "bond_order": 0.97, "charge": -0.09, "angle_from_the_leaving_atom": 108}], "imaginary_modes_counted_as_real_per_cm": ["12i"]}, {"point": "saddle 1", "what": "Between the two ends of its descents, Ge2–O4 forms, H3–O4 forms, Ge2–H3 breaks and O4–Cl5 breaks.", "unstable_mode_per_cm": "638i", "that_mode_mostly_changes": ["H3–O4", "Ge2–H3"], "free_energy_at_25_C_kJ_per_mol": {"ωB97M-V": 133.8, "PBE0-D3(BJ)": 105.7, "r²SCAN-D4": 79.1, "LC-ωPBE-D3(BJ)": 158.6, "ωB97M-V in C-PCM": 141.3}, "energy_without_thermal_terms_by_ωB97M-V_kJ_per_mol": 74.7, "centre": "Ge2", "centre's_charge": 0.28, "centre's_neighbours": [{"atoms": "Ge2–H3", "group": "H, which leaves", "length_ang": 1.656, "bond_order": 0.63, "charge": 0.06}, {"atoms": "Ge2–Ge1", "group": "GeH₃", "length_ang": 2.433, "bond_order": 0.99, "charge": 0.28, "angle_from_the_leaving_atom": 111}, {"atoms": "Ge2–O4", "group": "O(Cl)", "length_ang": 2.915, "bond_order": 0.14, "charge": -0.69, "hydrogen_bonds_accepted": 2, "angle_from_the_leaving_atom": 8}, {"atoms": "Ge2–H12", "group": "H", "length_ang": 1.545, "bond_order": 0.96, "charge": -0.08, "angle_from_the_leaving_atom": 106}, {"atoms": "Ge2–H13", "group": "H", "length_ang": 1.546, "bond_order": 0.96, "charge": -0.08, "angle_from_the_leaving_atom": 106}], "other_changing_bonds": [{"atoms": "H3–O4", "length_ang": 1.292, "bond_order": 0.32}, {"atoms": "O4–Cl5", "length_ang": 2.016, "bond_order": 0.64}]}, {"point": "the products' complex", "molecules": "Ge₂H₆O + Cl⁻ + 3 H₂O", "free_energy_at_25_C_kJ_per_mol": {"ωB97M-V": -315.0, "PBE0-D3(BJ)": -311.8, "r²SCAN-D4": -312.6, "LC-ωPBE-D3(BJ)": -313.1, "ωB97M-V in C-PCM": -314.9}, "energy_without_thermal_terms_by_ωB97M-V_kJ_per_mol": -388.7, "centre": "Ge2", "centre's_charge": 0.7, "centre's_neighbours": [{"atoms": "Ge2–H3", "group": "H(O), which leaves", "length_ang": 2.382, "bond_order": 0, "charge": 0.38}, {"atoms": "Ge2–Ge1", "group": "GeH₃", "length_ang": 2.436, "bond_order": 0.97, "charge": 0.25}, {"atoms": "Ge2–O4", "group": "OH", "length_ang": 1.834, "bond_order": 0.72, "charge": -0.84, "hydrogen_bonds_accepted": 2}, {"atoms": "Ge2–H12", "group": "H", "length_ang": 1.539, "bond_order": 0.95, "charge": -0.09}, {"atoms": "Ge2–H13", "group": "H", "length_ang": 1.544, "bond_order": 0.93, "charge": -0.1}]}], "barrier": {"at_25_C_kJ_per_mol": {"ωB97M-V": 133.8, "PBE0-D3(BJ)": 105.7, "r²SCAN-D4": 79.1, "LC-ωPBE-D3(BJ)": 158.6, "ωB97M-V in C-PCM": 141.3}, "range_over_the_methods_kJ_per_mol": 79.5, "that_range_as_percent_of_ωB97M-V's_barrier": 59, "by_ωB97M-V_it_runs": "from the separate reactants to saddle 1", "its_parts_by_ωB97M-V_kJ_per_mol": {"energy_in_a_vacuum": 77.2, "the_continuum": -2.5, "zero_point_energy": 3.6, "thermal_enthalpy": -2.5, "minus_T_times_entropy": 58.0}, "the_same_rise_by_the_structures'_B3LYP-D4_kJ_per_mol": 96.2}, "rates": [{"celsius": 25, "barrier_by_ωB97M-V_kJ_per_mol": 133.8, "log10_of_the_rate_per_second_with_1_mol_per_L_of_etchant": {"ωB97M-V": -10.7, "PBE0-D3(BJ)": -5.7, "r²SCAN-D4": -1.1, "LC-ωPBE-D3(BJ)": -15.0, "ωB97M-V in C-PCM": -12.0}, "log10_of_the_dilute_rate_constant_from_the_separate_reactants_by_ωB97M-V_L_per_mol_s": -10.7}, {"celsius": 80, "barrier_by_ωB97M-V_kJ_per_mol": 144.0, "log10_of_the_rate_per_second_with_1_mol_per_L_of_etchant": {"ωB97M-V": -8.4, "PBE0-D3(BJ)": -4.3, "r²SCAN-D4": -0.3, "LC-ωPBE-D3(BJ)": -12.1, "ωB97M-V in C-PCM": -9.5}}], "net_reaction": {"about": "That bond's reaction with the neutral reagent, between separate molecules in the continuum with no explicit water, each at 1 mol/L but for water, which is pure. The path's own products may differ from these, as by taking up water. Against eight measured equilibria, ωB97M-V's net reactions are 28 kJ/mol (109%) too favourable for the four in which HF replaces a borate's OH, and 6 (47%) off on average for the rest.", "smiles": "OCl + [GeH3][GeH3] >> Cl + [OH][GeH2][GeH3]", "free_energy_at_25_C_kJ_per_mol": {"ωB97M-V": -268.6, "PBE0-D3(BJ)": -265.2, "r²SCAN-D4": -267.7, "LC-ωPBE-D3(BJ)": -273.2, "CCSD(T)": -272.4, "ωB97M-V in C-PCM": -263.1}, "energy_without_thermal_terms_by_ωB97M-V_kJ_per_mol": -275.1}, "starts_in_the_search": 11788, "doubts": ["Some of these results are doubtful; see the notes after them."], "series": ["Ge–H, with H or GeH₃ on the centre, in which what changes is the number of GeH₃ groups on the centre", "Ge(GeH₃)–H, with H or OH on the centre, in which what changes is the number of OH groups on the centre", "Ge(GeH₃)–H, with H or F on the centre, in which what changes is the number of F groups on the centre", "GeH₂(GeH₃)–H with each etchant"], "structures_ang": {"the separate cluster": ["Ge -0.333 -0.964 0.664", "Ge 0.333 0.964 -0.664", "H 0.904 -1.778 1.098", "H -1.261 -1.890 -0.148", "H -1.086 -0.516 1.933", "H -0.903 1.782 -1.091", "H 1.267 1.886 0.146", "H 1.079 0.516 -1.937"], "the reactants' complex": ["Ge 0.498 -1.878 -1.571", "Ge 1.435 -1.278 0.593", "H 2.102 0.111 0.543", "O -1.079 1.651 0.209", "Cl -2.079 3.019 0.047", "O -2.652 -0.486 0.422", "O 0.827 1.896 -1.642", "O -0.011 1.734 2.648", "H 0.087 -3.366 -1.577", "H 1.545 -1.666 -2.685", "H -0.746 -1.035 -1.909", "H 0.349 -1.258 1.687", "H 2.510 -2.308 1.002", "H -2.059 0.315 0.324", "H -2.349 -1.092 -0.270", "H 1.524 1.285 -1.363", "H 0.117 1.793 -0.944", "H -0.409 1.704 1.729", "H 0.390 0.859 2.759"], "saddle 1": ["Ge -1.137 -1.782 0.939", "Ge -1.367 0.529 1.666", "H -0.427 1.542 0.753", "O 0.418 1.994 -0.113", "Cl 1.658 3.004 -1.339", "O 2.259 0.110 0.434", "O 1.648 -1.084 -2.052", "O -0.639 0.572 -2.140", "H -1.570 -1.929 -0.532", "H -2.030 -2.694 1.808", "H 0.325 -2.245 1.082", "H -0.910 0.730 3.129", "H -2.816 1.049 1.521", "H 1.832 -0.475 1.078", "H 1.583 0.830 0.263", "H 1.964 -0.748 -1.184", "H 0.824 -0.565 -2.193", "H -1.337 0.036 -1.734", "H -0.278 1.125 -1.387"], "the products' complex": ["Ge 2.357 0.479 -1.746", "Ge 2.121 -0.065 0.617", "H -0.174 0.575 0.624", "O 0.325 -0.211 0.963", "Cl -3.738 -0.159 0.049", "O -1.276 1.787 -0.016", "O -1.865 -0.957 2.544", "O -1.126 -1.797 -0.866", "H 1.863 -0.697 -2.610", "H 1.508 1.725 -2.069", "H 3.829 0.775 -2.095", "H 2.661 -1.449 1.016", "H 2.681 1.021 1.561", "H -2.099 1.242 -0.058", "H -1.030 1.936 -0.942", "H -1.005 -0.765 2.109", "H -2.518 -0.736 1.845", "H -1.991 -1.373 -0.682", "H -0.522 -1.333 -0.245"]}, "notes_on_the_results": {"doubts": ["The structures' own method gives a barrier 38 kJ/mol lower, so ωB97M-V's own saddle may lie elsewhere."]}, "run_times": ["search by a learned potential (OrbMol-v2) plus a model of solvation, 3 runs (11 to 19 atoms): 90 to 952 s each on 16 vCPUs (AMD EPYC).", "convergence of saddles, with the descents to their ends, by B3LYP-D4 in C-PCM water, in PySCF, 2 runs (19 atoms): 535 to 625 s each on 8 vCPUs (AMD EPYC, Intel Xeon).", "relaxation of the lowest candidates by B3LYP-D4 in C-PCM water, in PySCF, 2 runs (19 atoms): 258 to 293 s each on 8 vCPUs (AMD EPYC, Intel Xeon).", "search by a learned potential (OrbMol-v2) plus a model of solvation (19 atoms): 211 s on 32 vCPUs (AMD EPYC).", "vibrations by B3LYP-D4 in C-PCM water, in PySCF, 3 runs (19 atoms): 348 to 395 s each on 16 vCPUs (AMD EPYC).", "def2-TZVPD single points in PySCF, in four functionals in SMD water, and in ωB97M-V also in C-PCM and a vacuum, 9 runs (2 to 19 atoms): 9 to 535 s each on 4 vCPUs (AMD EPYC, Intel Xeon).", "search by a learned potential (OrbMol-v2) plus a model of solvation, 4 runs (2 to 9 atoms): 9 to 51 s each on 4 vCPUs (AMD EPYC).", "relaxation of the lowest candidates by B3LYP-D4 in C-PCM water, in PySCF, 5 runs (2 to 11 atoms): 16 to 142 s each on 4 vCPUs (AMD EPYC, Intel Xeon).", "vibrations by B3LYP-D4 in C-PCM water, in PySCF, 5 runs (2 to 11 atoms): 7 to 135 s each on 4 vCPUs (AMD EPYC)."]}